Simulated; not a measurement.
{"formula": "SrF4", "space_group": "C2/m", "property": "elastic stiffness", "method": {"name": "r²SCAN, from the stresses under strains of about 1% with the atoms relaxed, at 0 K", "program": "dft", "known_error": "In our tests of r²SCAN on semiconductors and insulators without moments, the bulk modulus was typically 6% from the measured one (167 crystals), and the shear modulus 4%, mostly too high (57)."}, "notes": ["The constants are the independent ones, in Voigt's notation, with x along a and y in the plane of a and b.", "The first three moduli are a polycrystal's, as Hill's means of Reuss's and Voigt's bounds, and they give the sound speeds and the Debye temperature. The hydrostatic bulk modulus is a single crystal's, in the limit of zero pressure. The minimum conductivity is Cahill's estimate of what vibrations alone would carry in the same solid fully disordered, at high temperature, and isn't the crystal's.", "An elastically stable crystal can still have unstable vibrations.", "The remaining notes are on the crystal's structure and ground state.", "The gap of a halide in r²SCAN is typically 25 to 35% too narrow, by our tests."], "caution": "Some of these results are doubtful; see the notes after them.", "values": {"bulk_modulus_GPa": 36.6, "shear_modulus_GPa": 23.2, "young_modulus_GPa": 57.4, "poisson_ratio": 0.24, "elastically_stable": true, "elastic_constants_GPa": {"C11": 162, "C12": 41.9, "C13": 37.0, "C22": 106, "C23": 25.7, "C33": 25.0, "C44": 21.1, "C55": 38.5, "C66": 36.6, "C15": -50.5, "C25": 4.5, "C35": -15.3, "C46": 7.9}, "density_g_per_cm3": 3.96, "hydrostatic_bulk_modulus_GPa": 17.5, "bulk_modulus_bounds_GPa": [17.5, 55.7], "shear_modulus_bounds_GPa": [14.6, 31.7], "universal_anisotropy_index": 8.0, "bulk_over_shear_modulus": 1.58, "young_moduli_along_x_y_z_GPa": [71.9, 58.5, 11.5], "linear_compressibilities_along_x_y_z_per_TPa": [3.7, -8.26, 61.5], "longitudinal_sound_speed_km_per_s": 4.13, "transverse_sound_speed_km_per_s": 2.42, "mean_sound_speed_km_per_s": 2.68, "debye_temperature_K": 334, "minimum_lattice_thermal_conductivity_W_per_m_K": 0.87}, "structure": {"cell": {"a": 7.038, "b": 4.04, "c": 5.412, "beta": 116.79}, "sites": [["Sr", "2a", 0, 0, 0], ["F", "4i", 0.2731, 0, 0.8331], ["F", "4i", 0.4336, 0, 0.5798]], "relaxed_in": "r²SCAN", "starting_structure": "a calculated one from the Open Quantum Materials Database"}, "ground_state": {"method": "r²SCAN", "program": "dft", "energy_above_hull_meV_per_atom": 78, "magnetic_order": "none"}, "notes_on_the_results": {"notes": ["The crystal is so anisotropic that its polycrystal's moduli are only a rough guide.", "The remaining notes are on the crystal's structure and ground state.", "The crystal's relaxation began in space group P-1 with 10 atoms in the primitive cell, and ended within 0.03 Å of the higher symmetry of space group C2/m."]}, "run_times": {"this_property": ["r²SCAN relaxation in a fixed cell for the elastic constants, 4 runs (5 atoms, 245 k-points, 4 steps): 10 to 13 s each on 4 vCPUs (AMD EPYC), summing to 47 s.", "r²SCAN relaxation in a fixed cell for the elastic constants, 4 runs (5 atoms, 245 k-points, 4 steps): 6 to 7 s each on 16 vCPUs (AMD EPYC), summing to 26 s.", "Together these used 10 vCPU-minutes."]}}